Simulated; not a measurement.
{"formula": "Sr3ZnBi", "space_group": "C2/m", "property": "magnetic ground state among collinear orders", "method": {"name": "r²SCAN+rVV10", "program": "dft", "known_error": "On metals with no moment on V to Ni or in an f shell in our tests, it told rightly whether a magnet has a net moment or is an antiferromagnet in 4 of 7, gave moments to 7 of 18 that have no magnetic order, and made weak magnets' moments several times too large. Its competing phases and elements may have used any of our builds. Put on one zero, their energies agreed within 0.13 meV per atom in nine of ten, but about one magnetic run in fifty ended in another state."}, "notes": ["The moments are spins alone, and a site's is that within a sphere whose radius is about 0.4 of its atom's shortest bond.", "A label such as Sr1 counts that element's sites, in the structure's order.", "The values leave out spin–orbit coupling."], "caution": "Some of these results are doubtful; see the notes after them.", "values": {"magnetic_order": "antiferromagnetic", "kind_of_order_is_decided_in_this_method": true, "net_moment_μB_per_formula_unit": 0.0, "site_moments_μB": {"Sr1": [0.03, -0.03], "Zn": [0.06, -0.06]}, "list_of_orders": [{"order": "the ground state's order", "energy_meV_per_magnetic_atom": -24}, {"order": "no moments", "energy_meV_per_magnetic_atom": 0}]}, "structure": {"cell": {"a": 17.623, "b": 4.551, "c": 9.396, "beta": 93.22}, "sites": [["Sr", "4i", 0.0455, 0, 0.1759], ["Sr", "4i", 0.2425, 0, 0.8155], ["Sr", "4i", 0.3932, 0, 0.4336], ["Zn", "4i", 0.2186, 0, 0.4572], ["Bi", "4i", 0.389, 0, 0.0716]], "relaxed_in": "r²SCAN+rVV10", "starting_structure": "a calculated one from the Alexandria database"}, "ground_state": {"method": "r²SCAN+rVV10", "program": "dft", "energy_above_hull_meV_per_atom": 95}, "notes_on_the_results": {"notes": ["By their coarse meshes of k-points, the list's energies can be several meV off.", "Spins are opposed in all of the Zn–Zn pairs at 2.64 Å. The spins form alternating (110) layers, 1.9 to 2.5 Å apart. Only some starts reach its moments, and DFT often gives such a metal moments that the real one lacks, so this one's may not be real.", "This is the lowest state found from seven collinear starts. The list's distances and energies, per Zn, are from rougher runs with fewer k-points, on the structure relaxed from parallel spins. With the two compared states relaxed and with the full k-points, this state lies 25 meV per Zn below the state without moments."]}}